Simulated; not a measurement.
{"formula": "Ba2Ga6O11", "space_group": "Pnnm", "property": "point defect", "of": {"defect": "Si on Ga's site", "site": ["Ga", "8h", 0.1137, 0.2868, 0.2058]}, "method": {"name": "DD-RSH-CAM supercell at one k-point, with the atoms held where r²SCAN left them after a search in PBEsol, and corrected for its size", "program": "VASP 6.6.1, with our DFT code for the band gap and the permittivities, and pydefect 0.10.1 for the correction", "known_error": "Seventeen donors' levels were 0.19 eV from measured ones on average, but the six deeper than 0.1 eV were 0.4 off and the worst 1.7."}, "notes": ["VASP then ran DD-RSH-CAM on four of the defect's structures and on the perfect cell, with the atoms held. Those are the states that were stable in r²SCAN or might become so, and the hybrid hasn't tested any other charge. The valence-band top is the perfect cell's highest level, moved by r²SCAN's step from its k-point to the true top, and the gap of 6.3 eV is DD-RSH-CAM's by our DFT code. DD-RSH-CAM's share of exact exchange falls from 100% at short range to 29% at long range, which is the inverse of the crystal's electronic permittivity, and is half way between at 0.3 Å.", "Only the nearest neighbours are listed, so longer bonds may be left out.", "The remaining notes are on the crystal's structure and ground state.", "The gap in r²SCAN is typically 20 to 30% too narrow, by our tests."], "caution": "Some of these results are doubtful; see the notes after them.", "structure": {"cell": {"a": 5.096, "b": 22.998, "c": 8.805}, "sites": [["Ba", "4g", 0.0335, 0.155, 0], ["Ba", "4g", 0.3936, 0.6402, 0], ["Ga", "2a", 0, 0, 0], ["Ga", "2c", 0, 0.5, 0], ["Ga", "4e", 0, 0, 0.3328], ["Ga", "8h", 0.0103, 0.4272, 0.3207], ["Ga", "8h", 0.1137, 0.2868, 0.2058], ["O", "4g", 0.0605, 0.2989, 0], ["O", "4g", 0.3275, 0.0546, 0], ["O", "4g", 0.3279, 0.456, 0], ["O", "8h", 0.0063, 0.6529, 0.3208], ["O", "8h", 0.0278, 0.7835, 0.2632], ["O", "8h", 0.1442, 0.951, 0.1633], ["O", "8h", 0.1777, 0.548, 0.1576]], "relaxed_in": "r²SCAN", "starting_structure": "a calculated one from the Materials Project"}, "values": {"host_band_gap_eV": 6.27, "stable_charges": [1, 0], "transition_levels": [{"charges": "+1/0", "above_valence_band_eV": 6.24, "below_conduction_band_eV": 0.03, "kind": "shallow donor"}]}, "ground_state": {"method": "r²SCAN", "program": "our DFT code", "energy_above_hull_meV_per_atom": 0, "magnetic_order": "none"}, "notes_on_the_results": {"notes": ["Charges from +1 to −1 were calculated, in a supercell of 152 atoms whose images lie 10.2 Å apart. There, at one mean-value k-point, away from Γ, VASP relaxed 14 defect structures with PBEsol, and then, with r²SCAN, the best at each charge that the defect held. A relaxation stops, often at its first step in the second functional, once it is predicted to gain under 4 meV more in the first or 8 meV in the second, and that gain is counted. One that runs out of steps may have up to 50 meV left. The size correction (after Kumagai and Oba) uses a static permittivity of 11.5 to 13.1 by axis. Of three sites it is on the one that is lowest at a charge of +1, by 0.14 and 1.12 eV in PBEsol. Its other charges were started only there, and on another site its levels may differ. Of the five sites that Ga has, only three were calculated.", "As the Fermi level rises through the gap, the defect's charge goes from +1 to 0. (+1/0) is shallow: no deeper state of its electron was found, and a hydrogen-like model with a calculated band mass of 0.34 free-electron masses binds it by roughly 0.03 eV. No negative state was found to be stable in the gap (though the crossing (+1/−1) lies only 0.32 eV inside the conduction band).", "Counting from the valence-band top, the study from r²SCAN's energies, in HSE06's gap of 4.5 eV, has (+1/0) shallow, about 0.03 eV from the conduction-band bottom by a hydrogen-like model.", "At a charge of +1, it has 4 O at 1.64 Å, where Ga had 4 O at 1.82 to 1.85 Å.", "A shallow level's depth isn't the hybrid's own, since the model takes its mass and permittivity from the study in r²SCAN. In our tests on nine oxides of Zn, Cd or main-group metals, DD-RSH-CAM's gap was always wider than the measured one, by 0.7 eV on average. So this gap may be too wide, and levels may lie nearer one edge or both than is given."]}, "run_times": {"this_property": ["Our DFT code, r²SCAN DFPT permittivity and Born charges with their ground state (76 atoms, 15 k-points, further k-points of its own for the field's response): 1.9 min on 16 vCPUs (AMD EPYC).", "Our DFT code, RPA@r²SCAN dielectric matrix at one q-point with its ground state (76 atoms, 2 k-points, 4,305 empty bands, 100 eV screening cutoff): 18 min on 16 vCPUs (Intel Xeon).", "Our DFT code, DD-RSH-CAM single point (76 atoms, 6 k-points): 14 min on 32 vCPUs (Intel Xeon).", "Our DFT code, DD-RSH-CAM's screened stand-in single point with band energies (76 atoms, 6 k-points, bands at 1 k-point): 8.8 min on 32 vCPUs (Intel Xeon).", "Our DFT code, r²SCAN single point (76 atoms, 15 k-points): 15 s on 16 vCPUs (AMD EPYC).", "Our DFT code, HSE06 single point with band energies (76 atoms, 6 k-points, bands at 1 k-point): 6.0 min on 32 vCPUs (Intel Xeon).", "Our DFT code, r²SCAN single point with band energies (76 atoms, 24 k-points, bands at 4 k-points): 31 s on 16 vCPUs (AMD EPYC).", "Our DFT code, r²SCAN DFPT Γ-point phonons, permittivity and Born charges with their ground state (76 atoms, 15 k-points, further k-points of its own for the field's response): 10 min on 16 vCPUs (AMD EPYC).", "pydefect, finite-size charge corrections, 22 runs: 2 to 11 s each on 4 vCPUs, summing to 79 s.", "Its runs, timed or not, include those on the perfect crystal, and the semilocal search for the defect's structures."]}}